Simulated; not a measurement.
{"material": "amorphous Zr₅₃Sr₄₇ oxynitride with 17% N", "family": "amorphous high-κ oxides", "design": {"base": "Zr", "second": "Sr", "second_percent": 47, "third": null, "third_percent": 0, "fourth": null, "fourth_percent": 0, "nitrogen": 17}, "nominal_atomic_percent": {"N": 9.95, "O": 48.56, "Sr": 19.5, "Zr": 21.99}, "method": "One cell of this glass, which learned potentials quenched from the melt and DFT then relaxed. One cell's values scatter about the glass's. Springs kept the hot anions from pairing. So fast a quench leaves more disorder than a real glass has, and the composition may really crystallise or unmix. VASP then calculated the cells in r²SCAN+rVV10 at one k-point, without spin. A learned potential proposes how the ions follow a strain or a field, and directions in which it slides are pinned. That can leave one cell's modulus a fifth too high. The moduli are Voigt's averages, an upper bound. Neighbours are counted within 1.32 times the cation's usual distance to its three nearest anions, and their means are over the cations. The mean bond length averages each kind of bond's median. The formation energy is from the elements' crystals and molecules, with no correction. The electrons' responses are plain r²SCAN's. The spectrum is of independent electrons on a finer mesh, with the empty bands raised by HSE06's shift. Tauc's line is fitted where α is 30,000 to 200,000 per cm, and no gap is given where it ends well below the cells' lowest transitions. The index is at 633 nm, from ε∞ in a finite field, with that spectrum's dispersion.", "check_against_measurements": {"summary": "Against measurements on dense films and bulk glasses of oxides and oxynitrides, this method's mean error, and its root-mean-square error in a change, were: density 1% low and 5% (45 cases); Young's modulus 18% low and 21% (29 cases); index 1% high and 3% (34 cases); dielectric constant κ 3% low and 37% (76 cases); Tauc gap 13% low and 23% (31 cases, and 1 with no value). Over amorphous materials of all sorts, they were 1% high and 2% for 50 bond lengths, and 1% high and 13% for 53 coordination numbers. No formation energy or thermal conductivity was compared.", "properties": {"density": {"bar": "met", "least_change_taken_as_resolved": "12%"}, "Young's modulus": {"bar": "missed, with an error in a change of 21% (23% among films), against a bar of 11% and 64% for predicting no change", "least_change_taken_as_resolved": "26%"}, "refractive index": {"bar": "missed, with an error in a change of 4.1% among films, against a bar of 3.5% and 19% for predicting no change", "least_change_taken_as_resolved": "7%"}, "dielectric constant κ": {"bar": "missed, with an error in a change of 37% (45% among films), against a bar of 15% and 90% for predicting no change", "least_change_taken_as_resolved": "57%"}, "Tauc gap": {"bar": "missed, with an error in a change of 23%, against a bar of 9% and 39% for predicting no change", "least_change_taken_as_resolved": "26%"}, "mean bond length": {"bar": "missed, with an error in a change of 2.7% among films, against a bar of 2% and 22% for predicting no change", "least_change_taken_as_resolved": "4%"}, "mean coordination number": {"bar": "missed, with an error in a change of 13% (15% among films), against a bar of 10% and 69% for predicting no change", "least_change_taken_as_resolved": "17%"}}}, "known_limit": "In the comparison with measurements, five of nine films with much La or Zr had a calculated κ of 1.6 to 1.8 times the measured one, though two of LaLuO₃ had a third too little. So a rise in κ that comes from adding either may not be real.", "atoms_in_the_cell": {"N": 10, "O": 49, "Sr": 20, "Zr": 22}, "density_g_per_cm3": 4.807, "youngs_modulus_gpa": 83.081, "mean_coordination": 5.762, "mean_bond_length_angstrom": 2.342, "formation_energy_ev_per_atom": -3.069, "static_dielectric_constant": 16.125, "refractive_index": 2.066, "tauc_gap_ev": 3.601, "bulk_modulus_gpa": 66.915, "shear_modulus_gpa": 32.126, "electronic_dielectric_constant": 4.07, "hse06_gap_between_levels_at_gamma_ev": 3.905, "failures": [], "structure_from_the_learned_potential": {"cubic_cell_side_angstrom": 11.745, "positions_angstrom": {"N": [[0.218, 9.219, 7.119], [7.142, 5.286, 0.773], [8.461, 5.686, 8.44], [10.025, 5.901, 4.327], [10.838, 1.542, 4.403], [1.302, 9.788, 9.631], [5.505, 2.067, 6.563], [8.991, 7.016, 11.049], [7.009, 6.959, 3.958], [0.709, 1.259, 1.063]], "O": [[10.082, 3.67, 6.711], [3.91, 2.234, 0.477], [9.042, 8.121, 1.851], [1.739, 0.066, 4.198], [9.868, 0.84, 1.589], [2.863, 10.027, 1.662], [5.417, 4.129, 4.047], [3.088, 4.756, 10.705], [3.129, 5.911, 1.962], [0.701, 3.875, 3.02], [10.87, 8.878, 4.293], [3.985, 1.587, 4.023], [7.633, 4.477, 5.767], [6.116, 3.884, 9.927], [2.389, 7.01, 8.316], [7.521, 10.167, 6.851], [8.369, 1.166, 6.395], [4.178, 6.674, 4.604], [11.085, 6.513, 7.735], [6.12, 8.845, 1.036], [7.165, 0.364, 0.02], [3.42, 1.94, 8.94], [11.494, 6.903, 1.491], [8.215, 9.751, 4.066], [4.712, 10.713, 6.938], [3.767, 4.574, 7.026], [0.04, 4.342, 9.509], [9.167, 7.682, 6.145], [9.595, 1.029, 10.62], [11.48, 0.593, 7.094], [0.343, 0.605, 9.939], [11.594, 7.281, 10.444], [9.691, 10.466, 8.829], [5.768, 7.196, 6.868], [3.628, 9.641, 4.471], [5.908, 11.734, 4.822], [1.732, 3.017, 5.965], [7.072, 0.758, 8.866], [7.779, 2.335, 3.783], [9.461, 10.149, 11.656], [6.168, 7.119, 10.518], [6.752, 9.813, 9.875], [4.015, 10.664, 10.787], [3.408, 8.089, 11.309], [10.002, 3.821, 2.007], [1.244, 6.665, 5.376], [9.148, 4.067, 10.41], [2.647, 0.655, 6.576], [0.262, 9.846, 0.592]], "Sr": [[1.201, 4.957, 7.308], [4.359, 5.785, 9.051], [4.167, 7.946, 2.535], [6.145, 9.202, 5.152], [2.993, 0.778, 1.972], [7.751, 8.204, 8.293], [10.569, 2.349, 8.87], [8.08, 10.804, 1.912], [1.768, 6.231, 0.077], [7.793, 4.671, 3.113], [5.28, 1.433, 10.556], [2.827, 4.738, 4.046], [9.614, 10.691, 5.817], [1.937, 2.69, 10.78], [3.084, 11.284, 8.618], [8.475, 2.49, 0.444], [3.225, 7.968, 6.249], [0.995, 9.808, 3.11], [7.27, 3.159, 7.912], [4.618, 4.449, 0.76]], "Zr": [[9.181, 5.565, 6.514], [8.875, 7.867, 3.954], [7.509, 7.242, 0.758], [3.791, 11.507, 5.12], [10.312, 5.713, 9.637], [0.809, 8.023, 8.759], [11.126, 0.076, 0.052], [3.592, 2.596, 7.088], [2.305, 9.73, 11.528], [5.334, 9.002, 10.979], [5.827, 2.186, 4.552], [7.46, 5.249, 10.4], [6.497, 0.053, 7.009], [11.366, 7.711, 5.836], [9.235, 2.453, 5.24], [11.566, 10.876, 8.52], [8.199, 11.31, 10.229], [0.865, 1.277, 5.553], [11.139, 5.352, 2.764], [5.831, 5.905, 5.301], [10.428, 8.252, 0.239], [11.255, 2.166, 2.442]]}}, "structure_relaxed_by_dft": {"cubic_cell_side_angstrom": 11.74, "positions_angstrom": {"N": [[0.158, 9.19, 7.093], [7.1, 5.264, 0.791], [8.451, 5.681, 8.421], [10.087, 5.889, 4.303], [10.878, 1.399, 4.392], [1.391, 9.774, 9.541], [5.505, 2.067, 6.557], [8.891, 7.019, 11.026], [7.065, 6.946, 3.864], [0.717, 1.058, 1.135]], "O": [[10.094, 3.656, 6.68], [3.877, 2.268, 0.509], [9.0, 8.129, 1.819], [1.867, 0.06, 4.226], [9.833, 0.819, 1.596], [2.611, 9.934, 1.723], [5.439, 4.123, 3.999], [3.074, 4.753, 10.736], [2.914, 5.89, 1.99], [0.746, 3.75, 3.045], [10.931, 8.838, 4.239], [4.119, 1.521, 3.928], [7.637, 4.493, 5.737], [6.079, 3.931, 9.862], [2.385, 6.992, 8.298], [7.587, 10.155, 6.897], [8.419, 1.162, 6.424], [4.198, 6.657, 4.555], [11.071, 6.443, 7.673], [6.048, 8.875, 1.098], [7.11, 0.424, 0.041], [3.401, 1.973, 8.979], [11.388, 6.813, 1.391], [8.299, 9.747, 4.063], [4.787, 10.721, 6.961], [3.77, 4.577, 7.045], [0.019, 4.338, 9.52], [9.185, 7.677, 6.096], [9.537, 1.078, 10.628], [11.539, 0.604, 7.109], [0.313, 0.599, 9.965], [11.506, 7.317, 10.364], [9.724, 10.511, 8.915], [5.813, 7.176, 6.804], [3.85, 9.66, 4.487], [6.037, 0.008, 4.846], [1.791, 3.011, 5.957], [7.054, 0.803, 8.874], [7.845, 2.32, 3.765], [9.327, 10.186, 11.686], [6.103, 7.146, 10.571], [6.675, 9.844, 9.88], [3.956, 10.737, 10.936], [3.359, 8.118, 11.337], [10.06, 3.807, 2.003], [1.286, 6.579, 5.387], [9.112, 4.073, 10.411], [2.698, 0.646, 6.608], [0.137, 9.827, 0.436]], "Sr": [[1.218, 4.925, 7.335], [4.353, 5.766, 9.079], [3.952, 7.993, 2.546], [6.234, 9.191, 5.155], [3.107, 0.66, 1.935], [7.725, 8.2, 8.316], [10.556, 2.329, 8.864], [7.978, 10.865, 1.959], [1.711, 6.263, 0.009], [7.882, 4.657, 3.088], [5.286, 1.572, 10.56], [2.819, 4.715, 4.102], [9.666, 10.629, 5.859], [1.922, 2.68, 10.833], [3.208, 11.298, 8.651], [8.471, 2.511, 0.484], [3.283, 7.94, 6.229], [0.6, 10.234, 2.924], [7.288, 3.195, 7.895], [4.536, 4.485, 0.879]], "Zr": [[9.2, 5.575, 6.498], [8.926, 7.859, 3.902], [7.422, 7.24, 0.806], [3.884, 11.512, 5.135], [10.27, 5.707, 9.608], [0.802, 8.019, 8.714], [11.017, 0.043, 0.013], [3.61, 2.603, 7.117], [2.233, 9.755, 11.512], [5.282, 9.029, 11.031], [5.894, 2.196, 4.548], [7.441, 5.257, 10.427], [6.561, 0.064, 7.007], [11.406, 7.659, 5.772], [9.303, 2.402, 5.23], [11.6, 10.875, 8.516], [8.137, 11.323, 10.247], [0.941, 1.255, 5.556], [11.237, 5.308, 2.753], [5.881, 5.909, 5.213], [10.338, 8.23, 0.2], [11.287, 2.097, 2.448]]}}, "run_times": ["melt and quench on the learned potential PET-MAD-S 1.6 (with VASP's single points, to correct its pressure), 6 runs (99 to 101 atoms): 7,307 to 9,770 s each on 4 vCPUs (AMD EPYC).", "r²SCAN+rVV10 relaxation in VASP, 6 runs (99 to 101 atoms): 874 to 2,184 s each on 16 vCPUs (AMD EPYC, Intel Xeon).", "r²SCAN response to a field in VASP, 4 runs (99 to 101 atoms): 1,219 to 2,799 s each on 16 vCPUs (AMD EPYC, Intel Xeon).", "r²SCAN+rVV10 force constants in VASP, 4 runs (99 to 101 atoms): 681 to 936 s each on 16 vCPUs (AMD EPYC, Intel Xeon).", "r²SCAN+rVV10 elastic constants in VASP, 6 runs (99 to 101 atoms): 922 to 2,105 s each on 16 vCPUs (AMD EPYC, Intel Xeon).", "HSE06 levels in VASP, 4 runs (99 to 101 atoms): 349 to 664 s each on 16 vCPUs (AMD EPYC, Intel Xeon).", "r²SCAN optical spectrum in VASP, 4 runs (99 to 101 atoms): 1,043 to 1,577 s each on 16 vCPUs (AMD EPYC, Intel Xeon)."]}